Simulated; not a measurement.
{"formula": "Ag4Zn2Al5", "space_group": "C2/m", "property": "orbital make-up of the electronic states", "method": {"name": "r²SCAN, with Löwdin's projections of the states", "program": "our DFT code", "known_error": "In our tests on 61 crystals, our DFT code and VASP agreed within 0.05 eV on a centre and 1 point on a share nine times in ten, but another choice of orbitals often changes a share by 10 to 60% of itself, and typically moves a centre by 0.1 eV, or by 0.3 for an early metal's d and 0.7 for a metal's p."}, "notes": ["Our DFT code projects the states on free atoms' orbitals, made orthogonal by Löwdin's method, and our own script averages over energy, so counts and shares are approximate.", "A shell's centre is the mean energy of the middle 80% of its filled states, over all its element's atoms, and its marks are the means around their 10% and 90% points. Its count includes its share of the bonds, so a formally empty shell has one too.", "In our tests against measurement (in arXiv:1505.05245 and arXiv:2007.11150), r²SCAN put the d states of Zn and Cd 1.6 to 3.2 eV too high.", "Energies are from the Fermi level, and states are counted down to −12 eV, or −17 for Zn 3d and Al 3p. A shell may have gaps between its marks, so its centre is a mean and needn't be a level. Weight in a distant band can pull a mark far out, and the centre too.", "Densities of states are of both spins, and are converged to about 5%, except beside narrow peaks and in dips. Those at the Fermi level are averaged over about 0.1 eV, so beside a steep edge they take in its tail."], "caution": "Some of these results are doubtful; see the notes after them.", "values": {"filled_shells": {"Ag 4d": {"electrons_per_atom": 9.8, "centre_eV": -6.1, "lower_mark_eV": -7.3, "upper_mark_eV": -4.8}, "Zn 3d": {"electrons_per_atom": 10.0, "centre_eV": -8.17, "lower_mark_eV": -8.4, "upper_mark_eV": -7.4}, "Al 3p": {"electrons_per_atom": 2.5, "centre_eV": -4.14, "lower_mark_eV": -8.3, "upper_mark_eV": -0.9}}, "states_at_the_fermi_level_per_eV_per_atom": 0.19, "mean_states_per_eV_per_atom_in_ranges_from_the_fermi_level": {"−1.5 to 0 eV": 0.24, "−0.3 to 0 eV": 0.19, "0 to 0.3 eV": 0.2, "0 to 1.5 eV": 0.31}, "shares_at_the_fermi_level_percent": {"Al 3p": 50, "Ag 4d": 7, "Zn 3d": 1, "the rest": 42}, "states_at_the_fermi_level_per_eV_per_atom_of_its_element": {"Ag 4d": 0.039, "Zn 3d": 0.006, "Al 3p": 0.21}}, "structure": {"cell": {"a": 18.208, "b": 3.09, "c": 6.476, "beta": 94.74}, "sites": [["Ag", "4i", 0.2269, 0, 0.8189], ["Ag", "4i", 0.4552, 0, 0.6715], ["Zn", "4i", 0.0827, 0, 0.6737], ["Al", "2a", 0, 0, 0], ["Al", "4i", 0.3162, 0, 0.5152], ["Al", "4i", 0.3682, 0, 0.9787]], "relaxed_in": "r²SCAN", "starting_structure": "a calculated one from the Alexandria database"}, "ground_state": {"method": "r²SCAN", "program": "our DFT code", "energy_above_hull_meV_per_atom": 32, "magnetic_order": "none"}, "notes_on_the_results": {"notes": ["Within 1.5 eV of the Fermi level the density of states, per eV and atom and averaged over about 0.1 eV, is highest (0.39) at the upper end of that range. Within 1.5 eV of the Fermi level it is lowest (0.19) at −0.20 eV.", "The rest of the states lies in shells that aren't named, such as most elements' outer s, or in no orbital, as between the atoms. At the Fermi level it is so large that the named shells are a poor description. Most metals' empty p shells aren't projected on, so their neighbours' counts and shares take in part of that weight."]}, "run_times": {"this_property": ["Our DFT code, r²SCAN single point with density of states (11 atoms, 864 k-points, 4,840-point k-mesh for the density of states): 76 s on 16 vCPUs (AMD EPYC)."]}}